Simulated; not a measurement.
{"formula": "Sr3Pt4As4", "space_group": "Pmmm", "property": "orbital make-up of the electronic states", "method": {"name": "r²SCAN, with Löwdin's projections of the states", "program": "our DFT code", "known_error": "In our tests on 61 crystals, our DFT code and VASP agreed within 0.05 eV on a centre and 1 point on a share nine times in ten, but another choice of orbitals often changes a share by 10 to 60% of itself, and typically moves a centre by 0.1 eV, or by 0.3 for an early metal's d and 0.7 for a metal's p."}, "notes": ["Our DFT code projects the states on free atoms' orbitals, made orthogonal by Löwdin's method, and our own script averages over energy, so counts and shares are approximate.", "A shell's centre is the mean energy of the middle 80% of its filled states, over all its element's atoms, and its marks are the means around their 10% and 90% points. Its count includes its share of the bonds, so a formally empty shell has one too.", "Energies are from the Fermi level, and states are counted down to −12 eV, or −17 for As 4s and As 4p. A shell may have gaps between its marks, so its centre is a mean and needn't be a level. Weight in a distant band can pull a mark far out, and the centre too.", "Densities of states are of both spins, and are converged to about 5%, except beside narrow peaks and in dips. Those at the Fermi level are averaged over about 0.1 eV, so beside a steep edge they take in its tail.", "The rest of the states lies in shells that aren't named, such as most elements' outer s, or in no orbital, as between the atoms. Most metals' empty p shells aren't projected on, so their neighbours' counts and shares take in part of that weight.", "The empty d shell of Sr is projected on for the shares, and not for the counts.", "The d shell of Sr is wide enough to take in part of the neighbours' states, so its weight at the Fermi level can be too high.", "These states are calculated without spin–orbit coupling, which would split Pt 5d."], "structure": {"cell": {"a": 4.333, "b": 4.338, "c": 12.642}, "sites": [["Sr", "1a", 0, 0, 0], ["Sr", "2r", 0, 0.5, 0.3003], ["Pt", "1c", 0, 0, 0.5], ["Pt", "1h", 0.5, 0.5, 0.5], ["Pt", "2s", 0.5, 0, 0.1905], ["As", "2s", 0.5, 0, 0.3844], ["As", "2t", 0.5, 0.5, 0.1031]], "relaxed_in": "r²SCAN", "starting_structure": "a calculated one from the Open Quantum Materials Database"}, "values": {"filled_shells": {"Pt 5d": {"electrons_per_atom": 9.1, "centre_eV": -3.26, "lower_mark_eV": -5.2, "upper_mark_eV": -1.4}, "As 4s": {"electrons_per_atom": 1.7, "centre_eV": -11.56, "lower_mark_eV": -13.0, "upper_mark_eV": -5.8}, "As 4p": {"electrons_per_atom": 3.9, "centre_eV": -3.72, "lower_mark_eV": -6.4, "upper_mark_eV": -0.7}}, "states_at_the_fermi_level_per_eV_per_atom": 0.41, "mean_states_per_eV_per_atom_in_ranges_from_the_fermi_level": {"−1.5 to 0 eV": 0.5, "−0.3 to 0 eV": 0.53, "0 to 0.3 eV": 0.25, "0 to 1.5 eV": 0.28}, "shares_at_the_fermi_level_percent": {"Pt 5d": 47, "As 4p": 30, "Sr 4d": 13, "As 4s": 2, "the rest": 8}, "states_at_the_fermi_level_per_eV_per_atom_of_its_element": {"Sr 4d": 0.19, "Pt 5d": 0.53, "As 4s": 0.028, "As 4p": 0.34}}, "ground_state": {"method": "r²SCAN", "program": "our DFT code", "energy_above_hull_meV_per_atom": 40, "magnetic_order": "none"}, "notes_on_the_results": {"notes": ["Within 1.5 eV of the Fermi level the density of states, per eV and atom and averaged over about 0.1 eV, is highest (0.61) at the lower end of that range. Within 1.5 eV of the Fermi level it is lowest (0.20) at +0.35 eV."]}, "run_times": {"this_property": ["Our DFT code, r²SCAN single point with density of states, 2 runs (11 atoms, 192 k-points, 1,350-point k-mesh for the density of states): 36 s each on 16 vCPUs (AMD EPYC).", "Of these, the runs added for the analysis of the shells (methods run: r²SCAN) used 9.6 vCPU-minutes.", "Of these, the runs added for the analysis of the Fermi level (methods run: r²SCAN) used 9.6 vCPU-minutes.", "A calculation may also rest on runs that weren't added for it."]}}